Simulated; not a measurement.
{"formula": "SrCa2F6", "space_group": "I4/mmm", "property": "dielectric response", "method": {"name": "r²SCAN perturbation theory, at 0 K", "program": "dft", "known_error": "In our tests against measurements, in r²SCAN, electronic permittivities of main-group and closed-shell compounds were typically 4% too high (65 crystals), and static ones under 20 were 4% off (85, mostly measured at room temperature)."}, "notes": ["The indices and the reflectance, at normal incidence, hold well below the gap and above the vibrations, and the polarisability is by Clausius and Mossotti's relation. A single permittivity is a mean over directions, and the single index and the reflectance follow from the mean electronic permittivity. The principal indices are listed lowest first, and the birefringence is their spread.", "Tensors have x along a and y in the plane of a and b, and a Born tensor is that of the atom at its site's listed position, with a row for each direction of the field. An element's sites are numbered in the structure's order.", "The listed frequencies are harmonic, at Γ and transverse, with each degenerate set given once. Stability away from Γ wasn't calculated.", "The remaining notes are on the crystal's structure and ground state.", "The gap of a halide in r²SCAN is typically 25 to 35% too narrow, by our tests."], "values": {"static_permittivity": 7.23, "electronic_permittivity": 2.18, "ionic_permittivity": 5.05, "refractive_index": 1.48, "principal_refractive_indices": [1.477, 1.477, 1.479], "birefringence": 0.002, "reflectance_below_the_gap": 0.037, "electronic_polarisability_Å3_per_formula_unit": 8.7, "static_permittivity_tensor": [[7.3, 0, 0], [0, 7.3, 0], [0, 0, 7.09]], "electronic_permittivity_tensor": [[2.18, 0, 0], [0, 2.18, 0], [0, 0, 2.19]], "born_charges_e": [{"site": "Sr", "mean": 2.39, "tensor": [[2.35, 0, 0], [0, 2.35, 0], [0, 0, 2.45]]}, {"site": "Ca", "mean": 2.35, "tensor": [[2.36, 0, 0], [0, 2.36, 0], [0, 0, 2.34]]}, {"site": "F1", "mean": -1.17, "tensor": [[-1.18, 0, 0], [0, -1.18, 0], [0, 0, -1.17]]}, {"site": "F2", "mean": -1.19, "tensor": [[-1.18, 0, 0], [0, -1.18, 0], [0, 0, -1.2]]}], "infrared_active_frequencies_cm-1": [106, 202, 213, 240, 253, 321, 406], "permittivity_that_each_adds": [0.0, 0.04, 0.27, 3.32, 1.36, 0.05, 0.0], "other_optical_frequencies_cm-1": [138, 192, 222, 226, 249, 309, 318, 323, 412], "highest_polar_longitudinal_frequency_cm-1": 449}, "structure": {"cell": {"a": 3.923, "c": 16.751}, "sites": [["Sr", "2a", 0, 0, 0], ["Ca", "4e", 0, 0, 0.3302], ["F", "4d", 0, 0.5, 0.25], ["F", "8g", 0, 0.5, 0.0892]], "relaxed_in": "r²SCAN", "starting_structure": "a calculated one from the Alexandria database"}, "ground_state": {"method": "r²SCAN", "program": "dft", "energy_above_hull_meV_per_atom": 14, "magnetic_order": "none"}, "notes_on_the_results": {"notes": ["Of the 5.05 that the ions add to the mean permittivity, 3.32 comes from the vibration at 240 cm⁻¹ (kinetic energy 54% F and 42% Ca) and 1.36 from that at 253 cm⁻¹ (52% Ca and 47% F). The lowest vibration that adds 0.1 or more is at 213 cm⁻¹ (60% Sr, 30% F and 10% Ca), and adds 0.27. The polar vibrations' mean frequency, weighted by what each adds and taken over inverse squares, is 242 cm⁻¹.", "The lowest optical vibration's kinetic energy is 41% F, 38% Sr and 21% Ca, and the highest one's 67% F and 33% Ca.", "The structure's symmetry forbids piezoelectricity."]}, "run_times": {"this_property": ["r²SCAN DFPT Γ-point phonons, permittivity and Born charges with their ground state (9 atoms, 64 k-points, further k-points of its own for the field's response): 30 s on 4 vCPUs (AMD EPYC)."]}}